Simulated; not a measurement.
{"formula": "Co2CrGa", "space_group": "P4/mmm", "property": "magnetic ground state among collinear orders", "method": {"name": "r²SCAN", "program": "dft", "known_error": "On metals of V to Ni other than oxides and halides in our tests, it told rightly whether a magnet has a net moment or is an antiferromagnet in 82 of 96, made strong magnets' net moments 14% too large on average, and gave moments to 13 of 22 that have no magnetic order. Its competing phases and elements may have used any of our builds. Put on one zero, their energies agreed within 0.13 meV per atom in nine of ten, but about one magnetic run in fifty ended in another state."}, "notes": ["The moments are spins alone, and a site's is that within a sphere whose radius is about 0.4 of its atom's shortest bond.", "The polarisation is averaged over about 0.1 eV.", "Moments that are too large can reverse the polarisation's sign, as they do in iron.", "r²SCAN puts the magnetic metals Cr, Fe and Co too low in energy beside many of their compounds, so one that has been made can seem unstable, most of all where that element is among its competing phases.", "In our tests r²SCAN made most magnetic metals' net moments too large, a few by over half. A weak moment can be several times too large, and even a large one may not be real."], "caution": "Some of these results are doubtful; see the notes after them.", "values": {"magnetic_order": "ferromagnetic", "kind_of_order_is_decided_in_this_method": true, "net_moment_μB_per_formula_unit": 3.4, "magnetisation_T": 0.86, "site_moments_μB": {"Co": 1.01, "Cr": 1.58, "Ga": -0.05}, "spin_polarisation_at_fermi_level_percent": 62, "list_of_orders": [{"order": "parallel spins", "energy_meV_per_magnetic_atom": 0}, {"order": "spins opposed in none of the Co–Cr pairs at 2.44 Å and all of the Co–Co pairs at 2.90 Å", "energy_meV_per_magnetic_atom": 21}, {"order": "spins opposed in half of the Co–Cr pairs at 2.44 Å and none of the Co–Co pairs at 2.90 Å (1.3 μB on Co and 1.9 μB on Cr)", "energy_meV_per_magnetic_atom": 74}, {"order": "Co opposed to Cr (spins opposed in all of the Co–Cr pairs at 2.44 Å and none of the Co–Co pairs at 2.90 Å)", "energy_meV_per_magnetic_atom": 210}]}, "measured": ["Measured on Co2CrGa (Fm-3m): saturation moment per atom 0.752 μB (at 4.2 or 5 K).", "Measured on Co2CrGa (Fm-3m): saturation moment per atom 0.7525 μB.", "Measured on Co2CrGa (L2_1 Heusler, Fm-3m): saturation moment per atom 0.752 μB."], "structure": {"cell": {"a": 2.858, "c": 5.632}, "sites": [["Co", "2g", 0, 0, 0.2424], ["Cr", "1c", 0.5, 0.5, 0], ["Ga", "1d", 0.5, 0.5, 0.5]], "relaxed_in": "r²SCAN", "starting_structure": "a calculated one from the Alexandria database"}, "ground_state": {"method": "r²SCAN", "program": "dft", "energy_above_hull_meV_per_atom": 69}, "notes_on_the_results": {"notes": ["By their coarse meshes of k-points, the list's energies can be several meV off.", "The crystal's relaxation moved far from the starting structure.", "Another structure of this formula, a measured one (COD 1524165) in space group Fm-3m, lies 34 meV per atom below the crystal.", "This is the lowest state found from 30 collinear starts. The list's distances and energies, per Co or Cr atom, are from rougher runs with fewer k-points, on one structure close to the final one. With the two compared states relaxed and with the full k-points, the best other state lies 13.7 meV per Co or Cr atom higher. The list leaves out further states, from +145 up.", "The best other state has relaxed into a structure that differs from the ground state's by a strain of up to 2.2%. A start with parallel spins that is relaxed from there reaches no clearly lower form."]}}